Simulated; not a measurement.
{"formula": "CdCr2S4", "space_group": "Fd-3m", "property": "relaxed structure and ground state", "method": {"name": "MS2", "program": "VASP 6.6.1", "in_general": "The crystal is relaxed with density functional theory in VASP, a plane-wave PAW code, using MS2, a meta-GGA functional, with spin. DFT starts from a learned potential's guess (PET-MAD or PET-OMat) where that lies near the starting structure, and from the starting structure too where the guess goes far. A few collinear magnetic orders are tried wherever a moment survives, and the relaxation keeps the starting symmetry unless such an order lowers it. All this is at 0 K, for perfectly ordered crystals, without zero-point energy, spin–orbit coupling, a Hubbard U or long-range dispersion forces. VASP gives the energies, forces and stresses, and our own optimiser moves the atoms and the cell, with the stress corrected for the finite cutoff. In our tests, runs on one structure settled in states up to 0.17 eV per atom apart, and volumes were up to 8% too small."}, "structure": {"origin_choice": 2, "cell": {"a": 10.273}, "sites": [["Cd", "8a", 0.125, 0.125, 0.125], ["Cr", "16d", 0.5, 0.5, 0.5], ["S", "32e", 0.2651, 0.2651, 0.2651]], "relaxed_in": "MS2", "starting_structure": "a measured one from the Crystallography Open Database", "before_relaxation": {"space_group": "Fd-3m", "origin_choice": 2, "cell": {"a": 10.217}, "sites": [["Cd", "8a", 0.125, 0.125, 0.125], ["Cr", "16d", 0.5, 0.5, 0.5], ["S", "32e", 0.2643, 0.2643, 0.2643]]}}, "values": {"volume_Å3_per_atom": 19.36, "density_g_per_cm3": 4.22, "formation_energy_eV_per_atom": -0.935, "band_gap_eV": 1.27, "least_direct_gap_eV": 1.31, "magnetic_order": "ferromagnetic", "net_spin_moment_μB_per_formula_unit": 6.0, "largest_atomic_spin_moment_μB": 2.7}, "measured": ["Measured at an unlisted temperature: a = 10.217 Å (Physik (Berlin) 180, 244, 1992; COD 1541138). The relaxed volume is 1.6% larger. In the measured cell, the relaxed fractional coordinates put every atom within 0.02 Å of its measured place."], "notes_on_the_results": {"notes": ["Relaxed CdCr₂S₄: space group Fd-3m, 14 atoms in the primitive cell, 19.36 Å³ per atom, 4.22 g/cm³", "Neighbours: Cd has 4 S at 2.49 Å [CdS₄ tetrahedron]. Cr has 6 S at 2.42 Å [CrS₆ octahedron, angles 82 to 98°]. S has 3 Cr at 2.42 Å and 1 Cd at 2.49 Å. The shortest Cr–Cr distance is 3.63 Å.", "Formation energy: −0.935 eV per atom, from hcp Cd (space group P6_3/mmc), antiferromagnetic bcc Cr (space group Im-3m) and orthorhombic S₈ (space group Fddd).", "Magnetism: ferromagnetic, with a net moment of 6.00 μB per formula unit (μ₀M = 0.516 T). The moments within atomic spheres, whose radii are about 0.4 of each atom's shortest bond and so grow with it, are Cr 2.70, S −0.03 μB.", "This is the lowest state found from six collinear starts. On the structure relaxed from parallel spins, rougher runs with fewer k-points give the states these energies in meV per Cr, by the share of Cr–Cr pairs that are opposed: parallel, 0; 1/4 at 3.63 Å and half at 6.29 Å, +5.7; 1/3 at 3.63 Å and 2/3 at 6.29 Å, +7.2; 2/3 at 3.63 Å and 1/3 at 6.29 Å, +22. With each relaxed and with the full k-points, the best other state lies 5.5 meV per Cr higher. The gap depends on that small lead: on the k-points of the final runs in MS2, the opposed order at +5.5 meV per Cr has a gap about 0.6 eV wider than this one's. The list leaves out further states, from +28 up.", "Band gap (MS2): 1.27 eV, from the top of the valence bands at a point near k = (0.33, 0.11, 0) in the majority spin to the bottom of the conduction bands at Γ in the other. At their nearest, the two edges' k-points lie 0.21 Å⁻¹ apart. The least direct gap within one spin is 1.31 eV, at Γ. Here k is in the reciprocal axes of the conventional cell."]}, "run_times": {"this_calculation": ["VASP, MS2 single point, 7 runs (light settings): from 3.9 min (14 atoms, 16 k-points, spin-polarised) to 18 min (28 atoms, 8 k-points, spin-polarised) on 4 vCPUs, summing to 66 min.", "VASP, MS2 single point, 3 runs (spin-polarised): from 6.1 min (28 atoms, 16 k-points, light settings) to 17 min (28 atoms, 32 k-points) on 16 vCPUs, summing to 31 min.", "The learned potential PET-OMat, finite-difference Hessian to precondition DFT's relaxation, 2 runs: 7 s (14 atoms) and 11 s (28 atoms) on 4 vCPUs.", "VASP, MS2 relaxation (14 atoms, 16 k-points, spin-polarised, 3 steps): 10 min on 16 vCPUs (Intel Xeon).", "VASP, MS2 relaxation (28 atoms, 32 k-points, spin-polarised, 4 steps): 82 min on 32 vCPUs (AMD EPYC).", "VASP, MS2 single point with band energies (14 atoms, 4×4×4 k-mesh, bands at 28 k-points, spin-polarised): 13 min on 16 vCPUs (Intel Xeon).", "Together these used 63 vCPU-hours."]}}